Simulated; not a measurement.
{"formula": "RbAgYBr5", "space_group": "C2/c", "property": "spin–orbit splittings at the band edges", "method": {"name": "r²SCAN with spin–orbit coupling", "program": "dft", "known_error": "In our tests on 11 semiconductors with no atom heavier than tellurium, r²SCAN's split-off energies were typically 5% under the measured ones (in Carrier and Wei, arXiv:cond-mat/0403409), while its gaps are usually too narrow, and its spin splittings have had only one test against measurement (Sakano et al., arXiv:1205.3005)."}, "notes": ["The bands, and so the gap, were made self-consistent with spin–orbit coupling, with no atom moved.", "The crystal has an inversion, which with time reversal keeps every level twofold, so no band's spins are split.", "The remaining notes are on the crystal's structure and ground state.", "r²SCAN+rVV10 puts Cu's and Ag's filled d levels too high, so such a compound's gap is typically 1 to 2 eV too narrow, and can close."], "values": {"r²SCAN_gap_without_the_coupling_eV": 3.42, "r²SCAN_gap_with_the_coupling_eV": 3.38, "valence_top_at": "Γ", "conduction_bottom_at": "Γ", "valence_spin_splitting_meV": 0, "valence_spin_splitting_coefficient_α_eV_Å": 0, "conduction_spin_splitting_meV": 0, "conduction_spin_splitting_coefficient_α_eV_Å": 0}, "structure": {"cell": {"a": 8.934, "b": 12.568, "c": 10.269, "beta": 107.94}, "sites": [["Rb", "4e", 0, 0.3631, 0.25], ["Ag", "4e", 0, 0.6718, 0.25], ["Y", "4a", 0, 0, 0], ["Br", "4e", 0, 0.0885, 0.25], ["Br", "8f", 0.1207, 0.1961, 0.6037], ["Br", "8f", 0.1919, 0.4311, 0.9668]], "relaxed_in": "r²SCAN+rVV10", "starting_structure": "a calculated one from the Alexandria database"}, "ground_state": {"method": "r²SCAN+rVV10", "program": "dft", "energy_above_hull_meV_per_atom": 48, "magnetic_order": "none"}, "notes_on_the_results": {"notes": ["Without the coupling, neither edge is a threefold level that lies clear of the other bands, so no split-off energy is given."]}, "run_times": {"this_property": ["r²SCAN single point (16 atoms, 18 k-points): 13 s on 4 vCPUs (Intel Xeon).", "r²SCAN single point (16 atoms, 84 k-points): 6 s on 16 vCPUs (AMD EPYC).", "r²SCAN single point with band energies (16 atoms, 18 k-points, bands at 54 k-points): 11 s on 16 vCPUs (Intel Xeon).", "r²SCAN single point with band energies (16 atoms, 18 k-points, bands at 5 k-points): 15 s on 4 vCPUs (Intel Xeon).", "r²SCAN+SOC single point with band energies (16 atoms, 18 k-points, with a search for the band edges over many further k-points): 21 s on 16 vCPUs (Intel Xeon).", "Together these used 12 vCPU-minutes."]}}